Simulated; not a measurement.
{"formula": "Ag2Bi2Al2S3Cl8", "space_group": "P-62c", "property": "relaxed structure and formation energy", "method": {"name": "r²SCAN+rVV10", "program": "dft", "known_error": "On layered crystals in our tests, it missed measured formation enthalpies by 0.08 eV per atom and volumes by 1.9% on average. Its competing phases and elements may have used any of our builds. Put on one zero, their energies agreed within 0.13 meV per atom in nine of ten, but about one magnetic run in fifty ended in another state."}, "notes": ["A learned potential took the relaxation's first steps, and DFT finished it. No distortion of lower symmetry was looked for, except any that an order of spins or orbitals brings, so the crystal may be unstable against one.", "The values with spin–orbit coupling rest on a further run, with no atom moved. All the others leave it out. In our tests on four compounds of Pb, formation energies lay 0.12 eV per atom below measured enthalpies on average without the coupling, and 0.03 below with it.", "The hull is built from a list of measured and predicted phases of these elements, in the same method. Most of those were relaxed by a learned potential and then loosely by DFT, which in a few left the potential's cell as it was.", "In our tests the cohesive energies of 22 transition metals missed by 0.4 eV per atom on average, and a compound carries its elements' errors in proportion.", "Without spin–orbit coupling, which lowers free atoms of Tl, Pb, Bi and Po, the cohesive energy is too high.", "A label such as Ag1 counts that element's sites, in the structure's order.", "Our list of phases has no other structure of this formula, so none was compared.", "r²SCAN+rVV10 puts Cu's and Ag's filled d levels too high, so such a compound's gap is typically 1 to 2 eV too narrow, and can close.", "With spin–orbit coupling a gap in r²SCAN+rVV10 is usually too narrow, so it needn't be nearer the real one than the gap without."], "caution": "Some of these results are doubtful; see the notes after them.", "structure": {"cell": {"a": 6.892, "c": 22.016}, "sites": [["Ag", "2b", 0, 0, 0.25], ["Ag", "2c", "1/3", "2/3", 0.25], ["Bi", "4f", "1/3", "2/3", 0.6709], ["Al", "4f", "1/3", "2/3", 0.0802], ["S", "6h", 0.3794, 0.0475, 0.25], ["Cl", "4f", "1/3", "2/3", 0.5157], ["Cl", "12i", 0.099, 0.7592, 0.1165]], "relaxed_in": "r²SCAN+rVV10", "before_relaxation": {"source": "a calculated one from the Materials Project", "space_group": "P-62c", "cell": {"a": 7.011, "c": 22.794}, "sites": [["Ag", "2b", 0, 0, 0.25], ["Ag", "2c", "1/3", "2/3", 0.25], ["Bi", "4f", "1/3", "2/3", 0.6728], ["Al", "4f", "1/3", "2/3", 0.0803], ["S", "6h", 0.3798, 0.0478, 0.25], ["Cl", "4f", "1/3", "2/3", 0.5128], ["Cl", "12i", 0.0967, 0.7514, 0.1161]]}}, "values": {"formation_energy_eV_per_atom": -1.188, "energy_above_hull_meV_per_atom": 6, "cohesive_energy_eV_per_atom": 3.46, "band_gap_eV": 2.14, "gap_is_direct": true, "least_direct_gap_eV": 2.14, "density_g_per_cm3": 3.91, "volume_Å3_per_atom": 26.64, "magnetic_order": "none", "formation_energy_with_spin_orbit_eV_per_atom": -1.155, "band_gap_with_spin_orbit_eV": 1.39, "least_direct_gap_with_spin_orbit_eV": 1.39, "dimensions_of_bonding": 2, "is_polar": false, "nearest_neighbours_Å": {"Al–Cl": 2.11, "Ag–S": 2.47, "Bi–S": 2.63}, "neighbours": {"Ag1 and Ag2": "3 S at 2.47 to 2.48 Å [AgS₃ trigonal plane]", "Bi": "3 S at 2.63 Å and 3 Cl at 3.19 Å [BiS₃ trigonal pyramid; 1 more Cl at 3.42 Å]", "Al": "4 Cl (1 at 2.11 and 3 at 2.16 Å) [AlCl₄ tetrahedron]", "S": "2 Ag at 2.47 and 2.48 Å and 2 Bi at 2.63 Å", "Cl1": "1 Al at 2.11 Å", "Cl2": "1 Al at 2.16 Å and 1 Bi at 3.19 Å (Al–Cl–Bi 111°)"}, "shortest_distances_of_other_pairs_Å": {"Bi–Bi": 3.48, "Ag–Al": 3.74, "Ag–Ag": 3.98}, "lowest_mixture_of_other_formulas": [{"formula": "Ag2Bi2S3Cl2", "space_group": "P-1", "share_of_atoms": 0.529, "formation_energy_eV_per_atom": -0.604, "structure_is_from": "the Materials Project"}, {"formula": "AlCl3", "space_group": "C2/m", "share_of_atoms": 0.471, "formation_energy_eV_per_atom": -1.856, "structure_is_from": "the Materials Project"}], "energy_above_that_mixture_meV_per_atom": 6}, "measured": ["Measured: band gap 2.2 eV (powder, diffuse reflectance)."], "notes_on_the_results": {"notes": ["Through its 3 S, each Ag shares corners with 3 Ag (Ag–S–Ag 107°) and 6 Bi. Through its 3 S and 3 Cl, Bi shares a face with 1 Bi, and corners with 6 Ag and 3 Al. Through its 4 Cl, Al shares corners with 3 Bi.", "The strongest bonds, judged by their lengths, form layers and separate AlCl₄ groups, and the shortest contact between those is Bi–Cl at 3.19 Å.", "The formation energy is relative to fcc Ag, rhombohedral Bi, fcc Al, orthorhombic S₈ and Cl₂ molecules.", "The relaxed crystal is itself among the listed phases, one from the Materials Project, and the Materials Project or the COD lists a sample in its space group.", "No moments survive from a start with parallel spins.", "The band gap is direct, at Γ.", "Its band edges weren't searched for again with spin–orbit coupling, so its gap with that may be too wide."]}, "run_times": {"relaxation_and_ground_state": ["The learned potential PET-MAD, first guess at the structure, which DFT may not use (34 atoms): 11 s on 4 vCPUs (AMD EPYC).", "r²SCAN+rVV10 single point (34 atoms, 16 k-points, spin-polarised): 15 s on 16 vCPUs (AMD EPYC).", "r²SCAN+rVV10 single point (34 atoms, 9 k-points): 19 s on 4 vCPUs (AMD EPYC).", "r²SCAN+rVV10 relaxation, 2 runs (34 atoms): 22 s (72 k-points, 2 steps) and 23 s (16 k-points, 9 steps) on 16 vCPUs (AMD EPYC).", "r²SCAN+rVV10 single point with band energies, 2 runs (34 atoms, 16 k-points): 11 s (bands at 3 k-points) and 17 s (bands at 14 k-points) on 16 vCPUs (AMD EPYC).", "r²SCAN+rVV10+SOC single point with band energies (34 atoms, 9 k-points, bands at 9 k-points): 41 s on 16 vCPUs (AMD EPYC).", "Together these used 36 vCPU-minutes."]}}